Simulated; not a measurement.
{"formula": "AlTi3N4", "space_group": "Pm-3m", "property": "shifts of the vibrations at Γ with pressure", "method": {"name": "harmonic modes at Γ, from force constants by perturbation theory in r²SCAN, in cells with 2% less and more volume, with the shape and atoms relaxed", "program": "The DFT code, with our own scripts for the modes and their slopes", "known_error": "In our only test on a metal, Sb, the slope was nearly twice the measured one, while in 14 insulators without moments, half of 62 measured slopes, all under 10 cm⁻¹ per GPa, were met within 0.4."}, "notes": ["A Grüneisen parameter is −d ln ν/d ln V, and a slope is that times the frequency over the bulk modulus, both at zero pressure and 0 K.", "In our tests, two codes' Grüneisen parameters differed by up to 0.15 for lines above 170 cm⁻¹, and mostly by up to 0.4 for those from 90 to 150, and none under 90 was compared.", "The k-points can move a metal's low modes far: in our tests a denser mesh raised one by half in one metal, and made a large imaginary one real in another."], "caution": "Some of these results are doubtful; see the notes after them.", "values": {"highest_mode_slope_cm-1_per_GPa": 3.4, "highest_mode_gruneisen_parameter": 1.65, "least_gruneisen_parameter_of_modes_from_50_cm-1": 1.08, "modes": [{"frequency_cm-1": 245, "symmetry": "T1u", "allowed_in": "infrared", "gruneisen_parameter": 1.93, "slope_cm-1_per_GPa": 1.7, "kinetic_energy_and_motion": "Ti 67%, Al 29%"}, {"frequency_cm-1": 272, "symmetry": "T2u", "allowed_in": "neither Raman nor infrared", "gruneisen_parameter": 1.08, "slope_cm-1_per_GPa": 1.0, "kinetic_energy_and_motion": "Ti 93%"}, {"frequency_cm-1": 328, "symmetry": "T1u", "allowed_in": "infrared", "gruneisen_parameter": 2.47, "slope_cm-1_per_GPa": 2.8, "kinetic_energy_and_motion": "Al 58%, Ti 37%; stretches Al–N"}, {"frequency_cm-1": 425, "symmetry": "T1u", "allowed_in": "infrared", "gruneisen_parameter": 1.73, "slope_cm-1_per_GPa": 2.6, "kinetic_energy_and_motion": "N 85%; stretches Al–N"}, {"frequency_cm-1": 544, "symmetry": "T1u", "allowed_in": "infrared", "gruneisen_parameter": 2.02, "slope_cm-1_per_GPa": 3.9, "kinetic_energy_and_motion": "N 84%, Ti 15%; stretches Ti–N"}, {"frequency_cm-1": 575, "symmetry": "T2u", "allowed_in": "neither Raman nor infrared", "gruneisen_parameter": 1.92, "slope_cm-1_per_GPa": 3.9, "kinetic_energy_and_motion": "N 93%; stretches Ti–N"}, {"frequency_cm-1": 594, "symmetry": "T1u", "allowed_in": "infrared", "gruneisen_parameter": 1.65, "slope_cm-1_per_GPa": 3.4, "kinetic_energy_and_motion": "N 97%; stretches Ti–N"}], "bulk_modulus_GPa": 286}, "structure": {"cell": {"a": 4.201}, "sites": [["Al", "1a", 0, 0, 0], ["Ti", "3c", 0, 0.5, 0.5], ["N", "1b", 0.5, 0.5, 0.5], ["N", "3d", 0.5, 0, 0]], "relaxed_in": "r²SCAN", "starting_structure": "an ordered model of a disordered alloy, made by putting other elements into a structure from the Materials Project or the Crystallography Open Database and relaxing it with the learned potential PET-OMat"}, "ground_state": {"method": "r²SCAN", "program": "dft", "energy_above_hull_meV_per_atom": 169, "magnetic_order": "none"}, "notes_on_the_results": {"notes": ["If it's really a metal, free electrons largely hide the infrared lines.", "Its harmonic spectrum, by frozen waves, has a mode of 66i cm⁻¹ at R, so the crystal may distort at 0 K, and all of this is for the undistorted structure."]}, "run_times": {"this_property": ["r²SCAN relaxation in a fixed cell, 3 runs (8 atoms, 1,372 k-points, 1 step): 6 to 7 s each on 4 vCPUs (AMD EPYC), summing to 20 s.", "r²SCAN DFPT Γ-point phonons with their ground state, 3 runs (8 atoms, 1,372 k-points): 1.8 to 2.0 min each on 16 vCPUs (AMD EPYC), summing to 5.5 min.", "Together these used 90 vCPU-minutes."]}}